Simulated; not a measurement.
{"material": "amorphous Sb₂₂Ge₂₀Se₅₈", "nominal_atomic_percent": {"Ge": 20.0, "Sb": 22.0, "Se": 58.0}, "how_its_cells_were_made": "A learned potential (a NEP) cooled 6 melts of about 100 atoms (starting temperature 1200 K) at 0.7 K/ps, under 0.3 GPa, and another, PET-MAD, annealed them. VASP, in r²SCAN+rVV10 without spin, then relaxed each glass's atoms and volume at 0 K. The melts were cooled under a load, which was chosen to bring six trial glasses near their measured densities. So fast a quench leaves more disorder than a real glass has, and the composition may really crystallise or unmix.", "cell": "Number 1 of 6. One cell's values scatter about the glass's.", "atoms_in_the_cell": {"Ge": 20, "Sb": 22, "Se": 58}, "structure": {"method": "A learned potential's quench, last relaxed in r²SCAN+rVV10 by our DFT code.", "cubic_cell_side_angstrom": 14.388, "positions_angstrom": {"Ge": [[6.25, 11.31, 8.53], [3.42, 0.68, 4.95], [0.67, 0.5, 6.42], [8.92, 3.38, 6.56], [6.94, 0.8, 3.88], [6.9, 0.55, 8.78], [12.81, 3.37, 14.04], [0.98, 5.46, 10.2], [6.73, 2.6, 11.1], [8.9, 10.57, 7.13], [10.15, 9.68, 0.54], [8.66, 12.76, 0.3], [0.51, 8.93, 8.49], [13.87, 10.91, 10.63], [0.18, 6.83, 7.08], [8.6, 0.94, 6.97], [11.64, 8.43, 8.49], [0.93, 13.82, 12.29], [10.6, 4.61, 2.91], [4.87, 13.02, 12.38]], "Sb": [[12.82, 7.38, 1.53], [6.58, 8.14, 3.88], [1.45, 4.33, 2.35], [12.93, 3.62, 6.46], [1.74, 10.62, 13.7], [9.11, 9.09, 11.34], [5.1, 9.53, 10.32], [12.15, 12.54, 13.6], [11.74, 2.57, 8.92], [12.45, 12.32, 7.23], [12.46, 6.6, 12.35], [12.36, 8.99, 3.88], [9.8, 1.8, 0.21], [2.96, 8.85, 5.44], [3.02, 2.27, 10.48], [2.79, 7.53, 1.43], [5.75, 9.58, 0.08], [6.06, 6.15, 12.48], [5.87, 13.15, 2.48], [2.79, 1.53, 0.39], [5.91, 4.39, 3.86], [0.19, 12.17, 3.92]], "Se": [[10.27, 8.06, 2.52], [8.49, 11.86, 9.1], [7.65, 2.77, 2.77], [10.11, 14.01, 1.63], [12.29, 6.1, 6.85], [7.39, 5.06, 5.96], [2.47, 13.29, 6.2], [5.49, 1.54, 5.66], [1.12, 1.82, 12.37], [10.66, 0.34, 8.0], [0.76, 13.05, 0.15], [11.61, 10.84, 9.45], [4.91, 7.11, 5.58], [6.87, 7.53, 10.36], [2.52, 12.67, 11.05], [11.64, 1.41, 12.84], [9.61, 4.11, 8.67], [12.94, 5.41, 3.23], [10.79, 3.03, 5.03], [0.83, 5.93, 0.35], [3.54, 8.2, 13.44], [13.18, 13.37, 11.23], [13.0, 10.12, 12.86], [8.12, 10.86, 1.6], [13.35, 4.49, 11.06], [10.65, 7.07, 10.46], [10.94, 5.09, 13.81], [6.49, 10.94, 11.99], [4.76, 9.55, 2.67], [11.63, 2.57, 1.87], [5.79, 2.74, 8.89], [3.47, 14.19, 2.71], [7.89, 4.37, 12.13], [1.18, 9.58, 1.67], [8.77, 8.02, 13.63], [2.95, 8.81, 8.01], [9.68, 12.25, 12.6], [6.66, 6.19, 2.12], [4.06, 11.74, 0.15], [3.77, 3.79, 1.07], [10.54, 11.41, 5.65], [2.99, 4.75, 11.25], [13.24, 14.21, 4.96], [14.34, 10.72, 6.09], [1.27, 4.84, 7.93], [5.07, 13.38, 8.82], [0.74, 7.76, 10.67], [8.1, 0.68, 10.85], [1.06, 7.14, 4.85], [1.83, 2.36, 5.39], [9.29, 8.32, 7.61], [4.79, 1.84, 12.33], [14.37, 0.73, 8.57], [8.69, 14.06, 4.99], [0.59, 1.96, 1.7], [6.68, 14.13, 0.15], [6.69, 10.76, 6.21], [12.44, 11.32, 2.66]]}}, "density": {"method": "The volume that VASP's r²SCAN+rVV10 gave after the learned potential's quench.", "known_error": "It was about 4% under the measured density in 32 chalcogenide glasses and films.", "g_per_cm3": 4.86}, "thermal_conductivity": {"method": "Calculated by the harmonic theory of Allen and Feldman, in r²SCAN+rVV10 without spin, by our plane-wave PAW DFT code. That relaxed the cell's atoms again at its volume, to 0.003 eV/Å, and found its force constants by perturbation theory, at 300 eV and Γ. They were interpolated to 4×4×4 wavevectors, with the long-ranged forces of the Born charges. A mode's diffusivity sums its couplings to the others by the heat flux, and we gave that sum's delta function a Gaussian's standard deviation of 0.37 meV, which is four spacings of the lower half of the modes. The modes have Bose–Einstein statistics, and the structure is frozen at every temperature. Anharmonicity, the long free paths of sound waves, any electrons' heat and a film's interfaces are left out.", "known_error": "It usually reads low, and it failed its check on changes. For about 35 chalcogenide glasses and films at room temperature, it gave a median of about 0.75 of the measured value, and 0.6 to 1.15 for eight in ten. Most bulk selenides read about 0.7, as did Ge₂Sb₂Te₅, the best-measured film, while one laboratory's films and two Te-rich glasses mostly read high. It followed the changes among bulk Ge–Ga–Se glasses, but among like tellurides it did worse than assuming none. Other temperatures are unchecked, and many such glasses soften or crystallise below 600 K.", "cautions": ["Some of these results are doubtful; see the notes after them."], "at_300_k_w_per_m_k": 0.177, "along_x_y_and_z_at_300_k_w_per_m_k": [0.193, 0.189, 0.148], "by_temperature_w_per_m_k": {"100 K": 0.16, "150 K": 0.169, "200 K": 0.174, "250 K": 0.176, "300 K": 0.177, "400 K": 0.178, "500 K": 0.178, "600 K": 0.179}, "notes_on_the_results": {"cautions": ["In this cell, some interpolated modes away from Γ are imaginary, and are left out."]}}, "dielectric_response": {"method": "Perturbation theory in r²SCAN+rVV10 by our DFT code, on one shifted k-point, with the ions' part from the harmonic modes at Γ. One soft mode can dominate that part in a cell.", "known_error": "These weren't checked against measurements, and defect levels in a quenched cell's gap can inflate them. In 99 chalcogenide cells the electronic constant was a median 6% above that of a method in VASP, and the static one 9%. In this cell, the program warned that the k-points may be too few for this response.", "electronic_dielectric_constant": 10.3, "static_dielectric_constant": 22.2, "mean_born_charges_e": {"Ge": 2.36, "Sb": 2.77, "Se": -1.87}}, "run_times": ["r²SCAN+rVV10 relaxation, perturbation theory with a field and Allen–Feldman sums in our DFT code (100 atoms): 1,309 s on 16 vCPUs (AMD EPYC)."]}